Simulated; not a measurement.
{"formula": "GaAl7N8", "space_group": "Cm", "property": "point defect", "of": {"defect": "interstitial H"}, "method": {"name": "HSE06 supercell at one k-point, with the atoms relaxed from where r²SCAN left them after a search in PBEsol, and corrected for its size, with r²SCAN's changes of energy in a larger supercell of 128 atoms", "program": "VASP 6.6.1, with our DFT code for the band gap and the permittivities, and pydefect 0.10.1 for the correction", "known_error": "Hydrogen's levels were 0.09 eV from measured ones on average in eight semiconductors, though in wide gaps it came out deep where a shallow state is also seen; those tests had no larger supercell and no relaxation in the hybrid."}, "notes": ["Charges from +1 to −1 were calculated, in a supercell of 64 atoms whose images lie 9.6 Å apart. There, at one mean-value k-point, away from Γ, VASP relaxed 34 defect structures with PBEsol, and then, with r²SCAN, the best at each charge that the defect held. A relaxation stops, often at its first step in the second functional, once it is predicted to gain under 4 meV more in the first or 8 meV in the second, and that gain is counted. One that runs out of steps may have up to 50 meV left. The size correction (after Kumagai and Oba) uses a static permittivity of 7.9 to 9.2 by axis.", "Only its likeliest places were calculated, so a lower one may have been missed. Only the nearest neighbours are listed, so longer bonds may be left out.", "The remaining notes are on the crystal's structure and ground state.", "The gap in r²SCAN is typically 20 to 30% too narrow, by our tests."], "caution": "Some of these results are doubtful; see the notes after them.", "values": {"host_band_gap_eV": 5.23, "stable_charges": [1, -1], "transition_levels": [{"charges": "+1/-1", "above_valence_band_eV": 3.07, "below_conduction_band_eV": 2.16}]}, "structure": {"cell": {"a": 10.018, "b": 6.231, "c": 7.364, "beta": 132.88}, "sites": [["Ga", "2a", 0, 0, 0], ["Al", "2a", 0.0854, 0, 0.6667], ["Al", "2a", 0.5012, 0, 0.0005], ["Al", "2a", 0.5827, 0, 0.666], ["Al", "4b", 0.2511, 0.2502, 0.5007], ["Al", "4b", 0.3348, 0.2494, 0.1681], ["N", "2a", 0.3109, 0, 0.0007], ["N", "2a", 0.3929, 0, 0.6667], ["N", "2a", 0.8053, 0, 1], ["N", "2a", 0.8928, 0, 0.6602], ["N", "4b", 0.0613, 0.2506, 0.5007], ["N", "4b", 0.1471, 0.2547, 0.1709]], "relaxed_in": "r²SCAN", "starting_structure": "an ordered model of a disordered alloy, made by putting other elements into a structure from the Materials Project or the Crystallography Open Database and relaxing it with the learned potential PET-OMat"}, "ground_state": {"method": "r²SCAN", "program": "our DFT code", "energy_above_hull_meV_per_atom": 3, "magnetic_order": "none"}, "notes_on_the_results": {"notes": ["VASP then relaxed the perfect cell and three of the defect's structures in HSE06, on the same lattice. The perfect cell's atoms moved by up to 0.01 Å, which gained 0.01 eV, and the defect's structures were given the same moves beforehand. The valence-band top is the perfect cell's highest level, moved by r²SCAN's step from its k-point to the true top, and the gap of 5.2 eV is HSE06's by our DFT code.", "With r²SCAN, VASP also relaxed the states that are stable or nearly so in a larger supercell, of 128 atoms whose images lie 11.8 Å apart, and corrected them likewise. That changed their energies by 0.00 eV at +1, −0.01 eV at 0 and +0.01 eV at −1. HSE06 wasn't run in that cell, and its energies at those charges are given the same changes.", "As the Fermi level rises through the gap, the defect's charge goes from +1 to −1. (+1/−1) lies 3.07 eV above the valence-band top and 2.16 eV below the conduction-band bottom. It takes more than one electron at once (negative U), and there the charge 0 lies 0.81 eV higher.", "Counting from the valence-band top, the study from r²SCAN's energies, in the same gap, has (+1/−1) at 3.08 eV.", "At a charge of +1, it has 1 N at 1.04 Å. At a charge of −1, it has 3 Al at 1.75 Å.", "The defect's own relaxation in HSE06 gained 0.01 eV at +1, 0.01 eV at 0 and 0.01 eV at −1.", "From H₂ gas at 1000 K and 1 bar, whatever else that would form, H⁺ costs −0.17 eV with the Fermi level at the valence-band top.", "HSE06 often makes so wide a gap too narrow, by a few tenths of an eV or, in the widest, by over 2 eV, so levels may lie further from one edge or both than is given, and one just inside the true gap may be missed."]}, "run_times": {"this_property": ["Our DFT code, r²SCAN single point (16 atoms, 63 k-points): 11 s on 4 vCPUs (Intel Xeon Platinum 8259CL).", "Our DFT code, HSE06 single point (16 atoms, 32 k-points): 27 s on 16 vCPUs (Intel Xeon).", "Our DFT code, r²SCAN single point with band energies (16 atoms, 108 k-points, bands at 4 k-points): 22 s on 4 vCPUs (Intel Xeon Platinum 8259CL).", "Our DFT code, r²SCAN DFPT Γ-point phonons, permittivity and Born charges with their ground state (16 atoms, 63 k-points, 63-point k-mesh for the density and further k-points of its own for the field's response): 81 s on 4 vCPUs (Intel Xeon 6975P-C).", "pydefect, finite-size charge corrections, 36 runs: 1 to 3 s each on 4 vCPUs (AMD EPYC), summing to 70 s.", "Its runs, timed or not, include those on the perfect crystal, and the semilocal search for the defect's structures."]}}